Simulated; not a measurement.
{"formula": "HfMoGe", "space_group": "Pnma", "property": "relaxed structure and formation energy", "method": {"name": "r²SCAN", "program": "dft", "known_error": "On alloys and other crystals with few anions or none in our tests, it missed measured formation enthalpies by 0.05 eV per atom and volumes by 1.5% on average. Its competing phases and elements may have used one too. Put on one zero, their energies agreed within 0.13 meV per atom in nine of ten, but about one magnetic run in fifty ended in another state."}, "notes": ["A learned potential took the relaxation's first steps, and DFT finished it. No distortion of lower symmetry was looked for, except any that an order of spins or orbitals brings, so the crystal may be unstable against one.", "The values with spin–orbit coupling rest on a further run, with no atom moved. All the others leave it out.", "The hull is built from a list of measured and predicted phases of these elements, in the same method. Most of those were relaxed by a learned potential and then loosely by DFT, which in a few left the potential's cell as it was.", "In our tests the cohesive energies of 22 transition metals missed by 0.4 eV per atom on average, and a compound carries its elements' errors in proportion.", "The states at the Fermi level are averaged over about 0.1 eV.", "The formation energy is relative to hcp Hf, bcc Mo and diamond Ge.", "Our list of phases has no other structure of this formula, so none was compared."], "structure": {"cell": {"a": 6.971, "b": 3.535, "c": 8.313}, "sites": [["Hf", "4c", 0.0492, 0.25, 0.1669], ["Mo", "4c", 0.1316, 0.25, 0.5619], ["Ge", "4c", 0.2515, 0.25, 0.8618]], "relaxed_in": "r²SCAN", "before_relaxation": {"source": "a calculated one from the Materials Project", "space_group": "Pnma", "cell": {"a": 6.976, "b": 3.526, "c": 8.309}, "sites": [["Hf", "4c", 0.049, 0.25, 0.1665], ["Mo", "4c", 0.1318, 0.25, 0.5621], ["Ge", "4c", 0.2517, 0.25, 0.8615]]}}, "values": {"formation_energy_eV_per_atom": -0.593, "energy_above_hull_meV_per_atom": 0, "cohesive_energy_eV_per_atom": 5.88, "band_gap_eV": 0.0, "states_at_fermi_level_per_eV_per_atom": 0.36, "unenhanced_sommerfeld_coefficient_mJ_per_K2_per_mol_of_atoms": 0.86, "density_g_per_cm3": 11.25, "volume_Å3_per_atom": 17.07, "magnetic_order": "none", "formation_energy_with_spin_orbit_eV_per_atom": -0.596, "band_gap_with_spin_orbit_eV": 0.0, "states_at_fermi_level_with_spin_orbit_per_eV_per_atom": 0.36, "dimensions_of_bonding": 3, "is_polar": false, "nearest_neighbours_Å": {"Mo–Ge": 2.56, "Hf–Ge": 2.75}, "neighbours": {"Hf": "5 Ge (2 at 2.75, 2 at 2.77 and 1 at 2.90 Å), 6 Mo at 2.97 to 3.48 Å and 4 Hf (2 at 3.36 and 2 at 3.54 Å)", "Mo": "4 Ge (2 at 2.56, 1 at 2.63 and 1 at 2.72 Å), 2 Mo at 2.75 Å and 6 Hf at 2.97 to 3.48 Å", "Ge": "4 Mo (2 at 2.56, 1 at 2.63 and 1 at 2.72 Å) and 5 Hf (2 at 2.75, 2 at 2.77 and 1 at 2.90 Å)"}, "shortest_distances_of_other_pairs_Å": {"Ge–Ge": 3.54}, "lowest_mixture_of_other_formulas": [{"formula": "Hf2MoGe2", "space_group": "P4/mbm", "share_of_atoms": 0.833, "formation_energy_eV_per_atom": -0.663, "structure_is_from": "Alexandria"}, {"formula": "Mo", "share_of_atoms": 0.167}], "energy_above_that_mixture_meV_per_atom": -41}, "notes_on_the_results": {"notes": ["The relaxed crystal is itself among the listed phases, one from the Materials Project, and the Materials Project or the COD lists a sample in its space group.", "No lower state came from starting with parallel spins."]}, "run_times": {"relaxation_and_ground_state": ["r²SCAN single point, 5 runs (12 atoms): from 9 s (168 k-points, light settings) to 32 s (168 k-points, spin-polarised, light settings) on 4 vCPUs, summing to 1.8 min.", "r²SCAN relaxation (12 atoms, 192 k-points, 7 steps): 36 s on 4 vCPUs (Intel Xeon 6975P-C).", "r²SCAN single point with band energies (12 atoms, 216 k-points, bands at 210 k-points): 37 s on 4 vCPUs (AMD EPYC).", "r²SCAN single point with density of states (12 atoms, 108 k-points, 864-point k-mesh for the density of states): 8 s on 16 vCPUs (AMD EPYC).", "r²SCAN+SOC single point with density of states (12 atoms, 108 k-points, 864-point k-mesh for the density of states): 63 s on 16 vCPUs (AMD EPYC).", "Together these used 31 vCPU-minutes."]}}